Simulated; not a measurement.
{"formula": "C4H6MnO6", "space_group": "P2_12_12_1", "property": "magnetocrystalline anisotropy and orbital moments", "method": {"name": "r²SCAN with spin–orbit coupling, in the projected form, by second variation, without the spins' canting", "program": "dft", "known_error": "On insulators with first-row d³ or high-spin d⁵ ions in our tests, it missed the measured anisotropy by up to 0.35 meV per magnetic atom. On eight of those in the DFT code, second variation missed by up to 0.13 meV, which was half of that crystal's measured value, and gave the wrong sign for one with a tiny anisotropy. r²SCAN has no unique form for spins that can tilt. On 60 random magnets with small cells, in the DFT code but with older PAW data and coarser k-meshes, the spin–orbit part in its multicollinear form, which we trust less, differed from the projected form's by a median of 21%, and had the other sign for 6."}, "notes": ["These values belong to the calculated collinear order, which may well not be the real one, and another order would have others.", "Spin–orbit coupling is added to the collinear state by second variation. In r²SCAN the spin moments within atomic spheres are Mn ±4.20 μB. This calculation leaves out the U, so its moments and gap differ from the ground state's. Without spin–orbit coupling, and on a rough k-mesh, the gap is about 3.4 eV.", "The anisotropy is for 0 K, and includes the dipolar energy.", "The remaining notes are on the crystal's structure and ground state.", "In our tests on oxides of divalent Mn or Ni, the gap in r²SCAN with a U was mostly too narrow, by up to 1.8 eV.", "r²SCAN+U+rVV10 can choose the wrong magnetic order, or give one to a crystal that really has none."], "caution": "Some of these results are doubtful; see the notes after them.", "structure": {"cell": {"a": 7.971, "b": 9.051, "c": 8.785}, "sites": [["Mn", "4a", 0.1054, 0.0696, 0.3877], ["H", "4a", 0.0024, 0.3381, 0.5318], ["H", "4a", 0.0352, 0.3567, 0.3566], ["H", "4a", 0.1039, 0.2144, 0.7698], ["H", "4a", 0.1357, 0.2475, 0.9652], ["H", "4a", 0.1527, 0.4965, 0.7323], ["H", "4a", 0.23, 0.5847, 0.9561], ["C", "4a", 0.0931, 0.4451, 0.8316], ["C", "4a", 0.0944, 0.9406, 0.6998], ["C", "4a", 0.1497, 0.7187, 0.3206], ["C", "4a", 0.1635, 0.2894, 0.851], ["O", "4a", 0.0829, 0.3135, 0.4498], ["O", "4a", 0.0776, 0.8427, 0.3258], ["O", "4a", 0.075, 0.6013, 0.2853], ["O", "4a", 0.1214, 0.5333, 0.9625], ["O", "4a", 0.1393, 0.8811, 0.8244], ["O", "4a", 0.1951, 0.9963, 0.6071]], "relaxed_in": "r²SCAN+U+rVV10 (U = 1.7 eV on Mn)", "starting_structure": "a measured one from the Crystallography Open Database"}, "values": {"anisotropy_constant_MJ_per_m3": 0.013, "anisotropy_energy_meV_per_magnetic_atom": 0.012, "easy_axis": "b", "hard_axis": "c", "direction_is_clear_of_the_known_error": false}, "ground_state": {"method": "r²SCAN+U+rVV10", "program": "dft", "energy_above_hull_meV_per_atom": 117, "magnetic_order": "antiferromagnetic"}, "notes_on_the_results": {"notes": ["In the calculated order, spins are opposed in all of the Mn–Mn pairs at 5.12 Å and in all at 5.40 Å. The real crystal's pattern can be another.", "The easiest direction comes out as b. Spins along a cost 0.0124 meV per magnetic atom more, and along c, the hardest, 0.0226. The barrier between the first two is K = 0.0125 MJ/m³. K is less than semilocal functionals usually miss by in an insulator, so which direction is easier isn't settled.", "In meV per magnetic atom, the energy along a less that along b is made of +0.0234 from spin–orbit coupling in second variation and −0.0109 from the dipolar fields between the atoms (without a sample's shape). Half the change in each element's spin–orbit energy is Mn +0.0212, H +0.0000, C +0.0003, O +0.0018. That splits what two elements cause together equally between them, and would add up to the first part if second order were exact.", "Orbital moments projected on orthogonalised (Löwdin) atomic orbitals are all under 0.002 μB.", "The dipolar part is summed over the spin density of the run without spin–orbit coupling. It leaves out each atom's field on itself, taking an atom to be all the points that lie nearest to it. With touching spheres as the atoms, it would be −0.0088 meV per magnetic atom, in place of −0.0109.", "In its projected form, r²SCAN sees the spin density only along the direction that is being tested, so a tilt of the spins away from that direction has no exchange field. Symmetry lets the spins cant when they lie along some of these directions. The projected form leaves out the energy of that canting, which can exceed the whole anisotropy, and reverse its sign. Second variation in the multicollinear form, which includes canting but can also give an ion a false anisotropy, above all one of spin ½, would make the whole energy along a less that along b +0.0284 meV per magnetic atom, in place of +0.0124.", "The finest k-mesh has 216 points, with a smearing of 0.05 eV. The directions are compared by their free energies at that smearing. The PAW data and the cutoff, of 594 eV, are the defaults of the DFT code."]}, "run_times": {"this_property": ["r²SCAN single point (68 atoms, 3×3×3 k-mesh, spin-polarised): 39 s on 8 vCPUs (Intel Xeon).", "NumPy and SciPy, dipolar sum over the spin density: 65 s on 8 vCPUs (Intel Xeon).", "r²SCAN single point with force-theorem magnetic anisotropy, continued from the converged state, 2 runs (68 atoms, 3×3×3 k-mesh, 6×6×6 k-mesh for the non-self-consistent bands, spin-polarised): 7.7 to 8.7 min each on 8 vCPUs (Intel Xeon).", "Together these used 2.4 vCPU-hours."]}}